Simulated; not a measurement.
{"formula": "LiBaNpN3", "space_group": "Cmcm", "property": "Mössbauer parameters", "of": {"nucleus": "237Np"}, "method": {"name": "r²SCAN", "program": "dft", "known_error": "In our tests its isomer shifts missed 6 measured ones by 6 mm/s on average, of a range of 92."}, "notes": ["The parameters are for atoms at rest. They are calculated with harder PAW data than usual. Velocities are for the γ ray of 59.54 keV. The coupling is eQVzz, for the ground level's tabulated quadrupole moment Q of +3886 mb (Stone, IAEA, INDC(NDS)-0833, 2021).", "The isomer shift is against NpAl₂, from the density at the nucleus by a straight line that is fitted to the measured shifts of 6 sites. So few sites, of which only one is in a metal, make the known error itself unsure. The one of Np(VI) was missed by 16 mm/s when it was left out of the fit. We haven't compared this nucleus's calculated couplings with measured ones.", "Spin–orbit coupling is left out, which can move the gradients at and beside Np. In our tests it moved some heavy elements' by next to nothing, and Bi's in Bi₂Se₃ by over half.", "The gradients are those of the magnetic state, whose order, uneven filling of the orbitals or slight distortion can give a site a gradient or an asymmetry that the structure's symmetry forbids.", "The remaining notes are on the crystal's structure and ground state.", "A partly filled 5f shell has several states in r²SCAN, and a calculation can end in one that is up to 0.1 eV per atom above the lowest, with another gap and another ranking of the magnetic orders.", "The ground state's moments on neptunium are the spins alone, without the orbital moments that spin–orbit coupling brings. The real moments on neptunium, and their order, may be quite different, or they may vanish.", "r²SCAN puts the filled 5f levels of neptunium too high and the empty ones too low, so the real gap may be much wider than r²SCAN's.", "With spin–orbit coupling a gap in r²SCAN is usually too narrow, so it needn't be nearer the real one than the gap without.", "r²SCAN can choose the wrong magnetic order, or give one to a crystal that really has none."], "structure": {"cell": {"a": 3.495, "b": 11.859, "c": 8.578}, "sites": [["Li", "4c", 0, 0.4628, 0.25], ["Ba", "4c", 0, 0.7316, 0.25], ["Np", "4a", 0, 0, 0], ["N", "4c", 0, 0.0446, 0.25], ["N", "8f", 0, 0.3929, 0.0423]], "relaxed_in": "r²SCAN", "starting_structure": "a calculated one from the Alexandria database"}, "values": {"sites": {"Np": {"isomer_shift_mm_per_s": -46, "quadrupole_coupling_mm_per_s": null}}}, "ground_state": {"method": "r²SCAN", "program": "dft", "energy_above_hull_meV_per_atom": 0, "magnetic_order": "antiferromagnetic"}, "notes_on_the_results": {"notes": ["At Np the calculation gives a quadrupole coupling eQVzz of +110.60 mm/s, from Vzz = +56.5 at 53° to its shortest bond (to N) and η = 0.87, with Vzz in 10²¹ V/m².", "No quadrupole coupling is given as a value, since the f shell may be partly filled, and this calculation can't be relied on for which of its orbitals are filled.", "No hyperfine field is given, since at Np it usually comes mostly from the 5f electrons' orbital moment, which needs spin–orbit coupling."]}, "run_times": {"this_property": ["r²SCAN single point with electric field gradients (24 atoms, 120 k-points, spin-polarised, 800 eV cutoff): 1.8 min on 16 vCPUs (Intel Xeon)."]}}